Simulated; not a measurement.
{"formula": "Cu2PtBr6", "space_group": "R-3", "property": "effective masses", "method": {"name": "r²SCAN+rVV10 without spin–orbit coupling or phonons, as the bare bands' conductivity masses, averaged over each edge's carriers at 300 K", "program": "The DFT code and BoltzTraP2 26.3.1"}, "notes": ["A carrier's mass is the harmonic mean over directions.", "The distance to the next band is the least at one k-point, among the states within 0.1 eV of the edge.", "Spin–orbit coupling on its heavy atoms can change the masses markedly.", "Spin–orbit coupling splits a degenerate valence top, and can make the holes' density-of-states mass lighter.", "Coordinates of k are in the reciprocal axes of the conventional cell.", "The remaining notes are on the crystal's structure and ground state.", "r²SCAN binds monovalent Cu in halides too weakly against divalent Cu and the metal, by 0.3 to 0.5 eV for each Cu atom in our tests against measurement. So it makes the real CuCl, CuBr and CuI unstable, and halides with less Cu too stable.", "r²SCAN+rVV10 puts Cu's and Ag's filled d levels too high, so such a compound's gap is typically 1 to 2 eV too narrow, and can close."], "caution": "Some of these results are doubtful; see the notes after them.", "structure": {"cell": {"a": 6.51, "c": 18.183}, "sites": [["Cu", "6c", 0, 0, 0.2639], ["Pt", "3a", 0, 0, 0], ["Br", "18f", 0.0192, 0.3218, 0.0805]], "relaxed_in": "r²SCAN+rVV10", "starting_structure": "a calculated one, made by putting other elements into a structure from the Materials Project or the Crystallography Open Database and relaxing it with the learned potential PET-OMat"}, "values": {"electron_mass_mₑ": 1.3, "electron_masses_by_direction_mₑ": {"in the ab plane": 1.2, "along c": 1.5}, "electron_density_of_states_mass_mₑ": 4.2, "effective_density_of_conduction_states_at_300_K_per_cm3": 2.1e+20, "conduction_bottom_at": "near k = (0.42, −0.25, 0.95)", "distance_to_the_next_conduction_band_eV": 0.19, "hole_mass_mₑ": 3.1, "hole_masses_by_direction_mₑ": {"in the ab plane": 2.2, "along c": 23}, "hole_density_of_states_mass_mₑ": 8.6, "effective_density_of_valence_states_at_300_K_per_cm3": 6.3e+20, "valence_top_at": "near k = (0, 0, 0.42)", "distance_to_the_next_valence_band_eV": 0.0}, "ground_state": {"method": "r²SCAN+rVV10", "program": "dft", "energy_above_hull_meV_per_atom": 8, "magnetic_order": "none"}, "notes_on_the_results": {"notes": ["Two bands meet at the valence top, to within 5 meV.", "HSE06 puts the valence top at Γ, so the holes' masses may differ from these.", "The gap of these bands, 0.79 eV, is well under HSE06's with spin–orbit coupling, 1.59, so their edges may be other states than the real ones, or have other shapes."], "on_the_method": {"known_error": "We have no test on bands as narrow as its holes', whose masses depend strongly on the functional, and whose real carriers often hop as small polarons."}}, "run_times": {"this_property": ["r²SCAN+rVV10 single point with band energies, 2 runs (9 atoms, 100 k-points): 8 s (bands at 2 k-points) and 13 s (bands at 43 k-points) on 4 vCPUs (AMD EPYC).", "r²SCAN+rVV10 single point with band energies, 4 runs (9 atoms, 100 k-points): from 9 s to 14 s (both of those: bands at 320 k-points) on 16 vCPUs (AMD EPYC), summing to 46 s.", "BoltzTraP2, band interpolation and Boltzmann transport (9 atoms, 6 bands, 553 irreducible k-points): 7 s on 4 vCPUs (Intel Xeon).", "Together these used 14 vCPU-minutes."]}}